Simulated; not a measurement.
{"formula": "FeCu2Al3", "space_group": "Cmmm", "property": "relaxed structure and formation energy", "method": {"name": "r²SCAN", "program": "dft", "known_error": "On magnetic metals in our tests, it missed measured formation enthalpies by 0.08 eV per atom and volumes by 2% on average. Its competing phases and elements may have used any of our builds. Put on one zero, their energies agreed within 0.13 meV per atom in nine of ten, but about one magnetic run in fifty ended in another state."}, "notes": ["A learned potential took the relaxation's first steps, and DFT finished it. No distortion of lower symmetry was looked for, except any that an order of spins or orbitals brings, so the crystal may be unstable against one.", "The hull is built from a list of measured and predicted phases of these elements, in the same method. Most of those were relaxed by a learned potential and then loosely by DFT, which in a few left the potential's cell as it was.", "In our tests the cohesive energies of 22 transition metals missed by 0.4 eV per atom on average, and a compound carries its elements' errors in proportion.", "The states at the Fermi level are averaged over about 0.1 eV.", "A label such as Cu1 counts that element's sites, in the structure's order.", "The formation energy is relative to ferromagnetic bcc Fe, fcc Cu and fcc Al.", "r²SCAN puts the magnetic metals Cr, Fe and Co too low in energy beside many of their compounds, so one that has been made can seem unstable, most of all where that element is among its competing phases. In our tests, the formation energies of CoSb, Co₂P, Zr₂Co, HfCo₂, FeGe, FeSi and Cr₃Si lay about 0.1 to 0.2 eV per atom above measured ones, but those of Pt's alloys with Cr or Fe (CrPt₃, FePt, FePt₃ and Fe₃Pt) lay about as far below.", "r²SCAN can give a metal moments that are too large, or that the real one lacks, and can choose the wrong order."], "structure": {"cell": {"a": 4.149, "b": 12.493, "c": 5.834}, "sites": [["Fe", "4i", 0, 0.336, 0], ["Cu", "2a", 0, 0, 0], ["Cu", "2d", 0, 0, 0.5], ["Cu", "4j", 0, 0.3373, 0.5], ["Al", "4l", 0, 0.5, 0.2433], ["Al", "8n", 0, 0.1706, 0.2397]], "relaxed_in": "r²SCAN", "before_relaxation": {"source": "a calculated one from the Alexandria database", "space_group": "Cmmm", "cell": {"a": 4.175, "b": 12.572, "c": 5.849}, "sites": [["Fe", "4i", 0, 0.3371, 0], ["Cu", "2a", 0, 0, 0], ["Cu", "2d", 0, 0, 0.5], ["Cu", "4j", 0, 0.338, 0.5], ["Al", "4l", 0, 0.5, 0.2419], ["Al", "8n", 0, 0.1723, 0.2371]]}}, "values": {"formation_energy_eV_per_atom": -0.244, "energy_above_hull_meV_per_atom": 9, "cohesive_energy_eV_per_atom": 4.12, "band_gap_eV": 0.0, "states_at_fermi_level_per_eV_per_atom": 0.25, "unenhanced_sommerfeld_coefficient_mJ_per_K2_per_mol_of_atoms": 0.59, "density_g_per_cm3": 5.8, "volume_Å3_per_atom": 12.6, "magnetic_order": "antiferromagnetic", "kind_of_order_is_decided_in_this_method": true, "net_moment_μB_per_formula_unit": 0.0, "dimensions_of_bonding": 3, "is_polar": false, "nearest_neighbours_Å": {"Fe–Al": 2.49, "Cu–Al": 2.51}, "neighbours": {"Fe": "8 Al (2 at 2.49 and 6 at 2.50 Å) and 4 Cu at 2.92 Å", "Cu1": "8 Al (4 at 2.51 and 4 at 2.55 Å), 4 Fe at 2.92 Å and 2 Cu at 2.92 Å", "Cu2": "8 Al (4 at 2.56 and 4 at 2.62 Å) and 6 Cu (4 at 2.90 and 2 at 2.92 Å)", "Cu3": "8 Al (2 at 2.52, 4 at 2.57 and 2 at 2.58 Å), 4 Cu (2 at 2.90 and 2 at 3.01 Å) and 2 Fe at 2.92 Å", "Al1": "2 Fe at 2.49 Å, 6 Cu (2 at 2.51, 2 at 2.52 and 2 at 2.56 Å) and 6 Al (1 at 2.84, 4 at 2.97 and 1 at 2.99 Å)", "Al2": "3 Fe at 2.50 Å, 5 Cu at 2.55 to 2.62 Å and 6 Al at 2.80 to 3.04 Å"}, "shortest_distances_of_other_pairs_Å": {"Fe–Fe": 2.99}, "lowest_mixture_of_other_formulas": [{"formula": "FeCuAl2", "space_group": "P4/mmm", "share_of_atoms": 0.429, "formation_energy_eV_per_atom": -0.254, "structure_is_from": "Alexandria"}, {"formula": "FeCu2Al4", "space_group": "R-3m", "share_of_atoms": 0.417, "formation_energy_eV_per_atom": -0.259, "structure_is_by_analogy": true}, {"formula": "Cu9Al4", "space_group": "P-43m", "share_of_atoms": 0.155, "formation_energy_eV_per_atom": -0.23, "structure_is_from": "the Materials Project"}], "energy_above_that_mixture_meV_per_atom": 9}, "notes_on_the_results": {"notes": ["Another structure of this formula, one built by analogy with a form of FeCo₂Al₃, in space group P4/mmm, lies 4 meV per atom below the crystal, which counts as a tie, and its volume is about 2% smaller.", "The relaxed crystal is itself among the listed phases, one from Alexandria.", "Its electrons could fill whole bands, but these overlap the next by at least 1.78 eV."]}, "run_times": {"relaxation_and_ground_state": ["The learned potential PET-OMat, first guess at the structure, which DFT may not use (12 atoms): 8 s on 4 vCPUs (Intel Xeon).", "r²SCAN single point, 2 runs (12 atoms): 11 s (320 k-points, light settings) and 13 s (72 k-points, spin-polarised) on 4 vCPUs (AMD EPYC).", "r²SCAN single point, 22 runs (spin-polarised): from 5 s (12 atoms, 420 k-points, light settings) to 32 s (24 atoms, 210 k-points, light settings) on 16 vCPUs, summing to 5.5 min.", "r²SCAN relaxation, 3 runs (spin-polarised): from 15 s (12 atoms, 270 k-points, 5 steps) to 20 s (24 atoms, 140 k-points, 5 steps) on 16 vCPUs (AMD EPYC), summing to 54 s.", "r²SCAN single point with band energies (24 atoms, 288 k-points, bands at 150 k-points, spin-polarised): 37 s on 16 vCPUs (AMD EPYC).", "Together these used 1.9 vCPU-hours."]}}